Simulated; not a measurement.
{"formula": "Co2Al5", "space_group": "P6_3/mmc", "property": "vacancy", "of": {"defect": "Co vacancy", "site": ["Co", "2c", "1/3", "2/3", 0.25], "charge": 0}, "method": {"name": "r²SCAN supercell, relaxed in a fixed cell", "program": "dft", "known_error": "In 25 pure metals the vacancy's energy was 0.3 eV from the measured one on average and up to 1.1 eV off; no alloy or metallic compound was checked, and of magnetic compounds only two oxides, whose O vacancies were 0.3 and 0.9 eV too high."}, "notes": ["It is in a supercell of 84 atoms that repeats every 10.7 Å.", "In the compound the chemical potential of Co is at most its element's, and wherever it is lower, the vacancy costs less by as much.", "An element's sites are numbered in the order in which the structure lists them."], "structure": {"cell": {"a": 7.613, "c": 7.519}, "sites": [["Co", "2c", "1/3", "2/3", 0.25], ["Co", "6h", 0.8731, 0.7462, 0.25], ["Al", "2a", 0, 0, 0], ["Al", "6h", 0.5318, 0.0636, 0.25], ["Al", "12k", 0.1939, 0.3878, 0.0609]], "relaxed_in": "r²SCAN", "starting_structure": "a measured one from the Crystallography Open Database"}, "values": {"formation_energy_with_its_atom_put_in_its_element_eV": 1.23, "the_same_with_no_atom_moved_eV": 1.6, "element_as": "ferromagnetic fcc Co (space group Fm-3m, lower in r²SCAN than its usual form)", "change_of_net_moment_muB": 0.0}, "ground_state": {"method": "r²SCAN", "program": "dft", "energy_above_hull_meV_per_atom": 0, "magnetic_order": "none"}, "notes_on_the_results": {"notes": ["Of the sites that DFT relaxed, the cheapest is Co1.", "Relaxing moves the nearest atoms: 9 Al by between 0.10 Å inwards and 0.12 Å outwards.", "A learned potential (PET-OMat) gave DFT its first guesses, and found no other low minimum by pushing the atoms around this vacancy. Also relaxed: Co2, 0.91 eV higher (its largest move is Al's 0.09 Å)."]}, "run_times": {"this_property": ["The learned potential PET-OMat, relaxations of a supercell with a vacancy (83 atoms, 2 defect positions): 39 s on 16 vCPUs (AMD EPYC).", "r²SCAN relaxation in a fixed cell, 3 runs (3×3×3 k-mesh): from 5.5 min (83 atoms, 3 steps) to 9.1 min (84 atoms, 4 steps) on 16 vCPUs, summing to 22 min.", "r²SCAN single point, 8 runs: from 90 s (28 atoms, 525 k-points) to 11 min (83 atoms, 3×3×3 k-mesh, spin-polarised) on 16 vCPUs, summing to 49 min.", "r²SCAN single point (28 atoms, 81 k-points): 29 s on 4 vCPUs (Intel Xeon).", "Together these used 19 vCPU-hours.", "Its runs, timed or not, include those on the perfect crystal, but not any shared ones behind its element's energy."]}}